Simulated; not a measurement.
{"formula": "C16H10Cl4O6Zn", "space_group": "P-1", "property": "effective masses", "method": {"name": "r²SCAN+rVV10 without spin–orbit coupling or phonons, as the bare bands' conductivity masses, averaged over each edge's carriers at 300 K", "program": "The DFT code and BoltzTraP2 26.3.1"}, "notes": ["A carrier's mass is the harmonic mean over directions.", "The distance to the next band is the least at one k-point, among the states within 0.1 eV of the edge.", "A density-of-states mass gives the effective density of states at 300 K, and can lie under the conductivity mass where a band isn't parabolic.", "Values are capped at 50 mₑ. A heavier mass is only rough, and the interpolation's noise can make it far too light.", "Coordinates of k are in the reciprocal axes of the conventional cell.", "The remaining notes are on the crystal's structure and ground state.", "The gap in r²SCAN+rVV10 is typically 20 to 30% too narrow, by our tests."], "caution": "Some of these results are doubtful; see the notes after them.", "structure": {"cell": {"a": 4.666, "b": 10.249, "c": 18.537, "alpha": 80.19, "beta": 90.49, "gamma": 83.2}, "sites": [["Zn", "2i", 0.1704, 0.0373, 0.4127], ["H", "2i", 0.1682, 0.6113, 0.9017], ["H", "2i", 0.1877, 0.6021, 0.4598], ["H", "2i", 0.2365, 0.3355, 0.2662], ["H", "2i", 0.3412, 0.063, 0.0252], ["H", "2i", 0.3099, 0.3247, 0.8016], ["H", "2i", 0.39, 0.7678, 0.8109], ["H", "2i", 0.3754, 0.0814, 0.2372], ["H", "2i", 0.425, 0.9129, 0.2777], ["H", "2i", 0.4993, 0.6251, 0.5091], ["H", "2i", 0.4541, 0.3063, 0.3895], ["C", "2i", 0.0532, 0.0107, 0.112], ["C", "2i", 0.1039, 0.7172, 0.8974], ["C", "2i", 0.1007, 0.2354, 0.0567], ["C", "2i", 0.1392, 0.7733, 0.5099], ["C", "2i", 0.1555, 0.9438, 0.8411], ["C", "2i", 0.1811, 0.0994, 0.0611], ["C", "2i", 0.2299, 0.8069, 0.8461], ["C", "2i", 0.2426, 0.4218, 0.6897], ["C", "2i", 0.2638, 0.6295, 0.5104], ["C", "2i", 0.3016, 0.5265, 0.635], ["C", "2i", 0.3, 0.97, 0.6756], ["C", "2i", 0.3593, 0.4063, 0.7601], ["C", "2i", 0.3881, 0.4017, 0.2784], ["C", "2i", 0.4596, 0.0014, 0.7411], ["C", "2i", 0.4562, 0.5042, 0.2248], ["C", "2i", 0.489, 0.6138, 0.6517], ["O", "2i", 0.0304, 0.9717, 0.6787], ["O", "2i", 0.0623, 0.2019, 0.4479], ["O", "2i", 0.1734, 0.5353, 0.5678], ["O", "2i", 0.2517, 0.8564, 0.4645], ["O", "2i", 0.2729, 0.0394, 0.795], ["O", "2i", 0.435, 0.9455, 0.6197], ["Cl", "2i", 0.0276, 0.3059, 0.669], ["Cl", "2i", 0.1517, 0.8416, 0.1178], ["Cl", "2i", 0.2622, 0.3445, 0.9925], ["Cl", "2i", 0.3036, 0.5222, 0.1378]], "relaxed_in": "r²SCAN+rVV10", "starting_structure": "a measured one from the Crystallography Open Database"}, "values": {"electron_mass_mₑ": 7.1, "electron_masses_by_direction_mₑ": {"at 6° from [1−10]": 3.4, "at 25° from a": 7.9, "normal to the ab plane": "over 50"}, "electron_density_of_states_mass_mₑ": 4.6, "effective_density_of_conduction_states_at_300_K_per_cm3": 2.5e+20, "conduction_bottom_at": "zone-boundary point k = (0.5, 0.5, 0.5)", "distance_to_the_next_conduction_band_eV": 0.06, "hole_mass_mₑ": 12, "hole_masses_by_direction_mₑ": {"along a": 4.0, "at 7° from b": "over 50", "at 2° from the normal to the ab plane": "over 50"}, "hole_density_of_states_mass_mₑ": 6.9, "effective_density_of_valence_states_at_300_K_per_cm3": 4.5e+20, "valence_top_at": "zone-boundary point k = (0.5, 0, −0.5)", "distance_to_the_next_valence_band_eV": 0.01}, "ground_state": {"method": "r²SCAN+rVV10", "program": "dft", "energy_above_hull_meV_per_atom": 284, "magnetic_order": "none"}, "notes_on_the_results": {"notes": ["Electrons, whose edge lies at the zone-boundary point k = (0.5, 0.5, 0.5): 3.41 mₑ at 6° from [1−10], 7.87 at 25° from a and 430 normal to the ab plane, with a harmonic mean of 7.10. Their density-of-states mass, with all bands and valleys, is 4.64 mₑ. At the edge's own wavevector, the next band lies 0.15 eV higher. Among the states within 0.1 eV of the edge, that vertical distance falls to about 0.06 eV.", "Holes, whose edge lies at the zone-boundary point k = (0.5, 0, −0.5): 4.02 mₑ along a, 94 at 7° from b and 1100 at 2° from the normal to the ab plane, with a harmonic mean of 11.5. Their density-of-states mass, with all bands and valleys, is 6.87 mₑ. At the edge's own wavevector, the next band lies 0.05 eV lower. Among the states within 0.1 eV of the edge, that vertical distance falls to about 0.01 eV.", "The remaining notes are on the crystal's structure and ground state.", "Its volume ends 5% smaller than in the measured structure from which it began. The calculation leaves out thermal and zero-point expansion."], "on_the_method": {"known_error": "We have no test on bands as narrow as its electrons' and holes', whose masses depend strongly on the functional, and whose real carriers often hop as small polarons."}}, "run_times": {"this_property": ["r²SCAN+rVV10 single point with band energies, 5 runs (74 atoms, 12 k-points): from 18 s (bands at 14 k-points) to 2.4 min (bands at 320 k-points) on 16 vCPUs (AMD EPYC), summing to 5.1 min.", "BoltzTraP2, band interpolation and Boltzmann transport (74 atoms, 10 bands, 264 irreducible k-points): 5 s on 4 vCPUs (AMD EPYC).", "Together these used 82 vCPU-minutes."]}}